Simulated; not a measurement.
{"formula": "AcCuS2", "space_group": "P2_1/c", "property": "Bader charges", "method": {"name": "r²SCAN, with Bader's analysis of the density", "program": "our DFT code", "known_error": "In our tests on over 100 crystals, our DFT code's and VASP's mean charges of an element differed by 0.01 e in the median, and by about 0.3 e at most, in perchlorates, where our DFT code's match a calculation with all the electrons."}, "notes": ["Sites are numbered by element in the order of the structure's list, and are given only where an element's atoms differ by 0.05 e or more.", "A Bader charge is not an oxidation state: in a salt it's usually smaller, and in an alloy it also counts how the atoms share the space.", "Our own script averages the atoms' charges, and gives any maximum of the density on a bond between two like atoms of a non-metal or metalloid to those atoms.", "The values leave out spin–orbit coupling.", "The remaining notes are on the crystal's structure and ground state.", "r²SCAN puts Cu's and Ag's filled d levels too high, so such a compound's gap is typically 0.6 to 1.1 eV too narrow, and can close."], "caution": "The crystal's structure or ground state is in some doubt; see the notes after the results.", "structure": {"cell": {"a": 6.827, "b": 7.712, "c": 7.304, "beta": 98.22}, "sites": [["Cu", "4e", 0.0745, 0.2177, 0.4723], ["Ac", "4e", 0.3144, 0.551, 0.7073], ["S", "4e", 0.077, 0.6436, 0.3141], ["S", "4e", 0.41, 0.2308, 0.493]], "relaxed_in": "r²SCAN", "starting_structure": "a calculated one from the Alexandria database"}, "values": {"mean_charges_e": {"Cu": 0.4, "Ac": 2.06, "S": -1.23}, "charges_of_unlike_sites_e": {"S1": -1.16, "S2": -1.3}, "mean_basin_volumes_Å3": {"Cu": 15.6, "Ac": 24.1, "S": 27.7}}, "ground_state": {"method": "r²SCAN", "program": "our DFT code", "energy_above_hull_meV_per_atom": 17, "magnetic_order": "none"}, "notes_on_the_results": {"notes": ["The remaining notes are on the crystal's structure and ground state.", "The crystal lies 17 meV per atom above another structure of this formula, one from our own calculations in space group Pnma."]}, "run_times": {"this_property": ["Our DFT code, r²SCAN single point with Bader charges (16 atoms, 108 k-points): 42 s on 16 vCPUs (Intel Xeon)."]}}